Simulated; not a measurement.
{"formula": "Sr3MgRh3", "space_group": "Cmcm", "property": "plasma frequency and Fermi velocity", "method": {"name": "r²SCAN", "program": "The DFT code and BoltzTraP2 26.3.1", "known_error": "In our tests on 28 metals, its plasma frequencies missed the measured ones by 13% in the median and were mostly too high, most of all in the magnets Fe and FeSn, at 1.7 and 2.6 times the measured."}, "notes": ["BoltzTraP2 interpolated the bands from 303 irreducible k-points. The sums over the Fermi surface are at 300 K, without spin–orbit coupling. The plasma frequency is Drude's, unscreened. All electrons are taken to have one mean free path λ, which isn't calculated. Correlations that make electrons heavier are left out."], "values": {"plasma_frequency_eV": 2.42, "rms_fermi_velocity_1e5_m_per_s": 4.01, "resistivity_times_mean_free_path_1e-16_ohm_m2": 35.6, "lowest_plasma_frequency_eV": 1.79, "highest_plasma_frequency_eV": 2.72, "resistivity_times_mean_free_path_along_best_axis_1e-16_ohm_m2": 26.9, "resistivity_times_mean_free_path_along_worst_axis_1e-16_ohm_m2": 52.3}, "structure": {"cell": {"a": 4.423, "b": 11.119, "c": 14.041}, "sites": [["Sr", "4c", 0, 0.0021, 0.25], ["Sr", "8f", 0, 0.2831, 0.1085], ["Mg", "4a", 0, 0, 0], ["Rh", "4c", 0, 0.6892, 0.25], ["Rh", "8f", 0, 0.4293, 0.5895]], "relaxed_in": "r²SCAN", "starting_structure": "a calculated one from the Alexandria database"}, "ground_state": {"method": "r²SCAN", "program": "dft", "energy_above_hull_meV_per_atom": 0, "magnetic_order": "none"}, "notes_on_the_results": {"notes": ["The plasma frequency is 2.72 eV along a, 2.62 along b and 1.79 along c, with a root mean square of 2.42. On their own k-mesh, these sums have 0.34 states per eV and atom at the Fermi level.", "The resistivity times λ is 26.9 × 10⁻¹⁶ Ω m² along a, 35.9 along b and 52.3 along c, with a harmonic mean of 35.6."]}, "run_times": {"this_property": ["r²SCAN single point with band energies, 5 runs (14 atoms, 180 k-points): from 16 s (bands at 60 k-points) to 49 s (bands at 320 k-points) on 16 vCPUs (AMD EPYC), summing to 2.5 min.", "BoltzTraP2, band interpolation and Boltzmann transport, 3 runs (14 atoms, 7 bands): from 2 s (60 irreducible k-points) to 3 s (303 irreducible k-points) on 4 vCPUs (Intel Xeon), summing to 7 s.", "Together these used 40 vCPU-minutes."]}}